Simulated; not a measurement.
{"formula": "La6AlSe5", "space_group": "C2/m", "property": "relaxed structure and formation energy", "method": {"name": "r²SCAN+rVV10", "program": "dft"}, "notes": ["A learned potential took the relaxation's first steps, and DFT finished it. No distortion of lower symmetry was looked for, except any that an order of spins or orbitals brings, so the crystal may be unstable against one.", "The hull is built from a list of measured and predicted phases of these elements, in the same method. Most of those were relaxed by a learned potential and then loosely by DFT, which in a few left the potential's cell as it was.", "The states at the Fermi level are averaged over about 0.1 eV.", "A label such as La1 counts that element's sites, in the structure's order.", "The formation energy is relative to double hcp La, fcc Al and trigonal Se.", "Our list of phases has no other structure of this formula, so none was compared."], "values": {"formation_energy_eV_per_atom": -1.94, "energy_above_hull_meV_per_atom": 33, "cohesive_energy_eV_per_atom": 5.49, "band_gap_eV": 0.0, "states_at_fermi_level_per_eV_per_atom": 0.46, "unenhanced_sommerfeld_coefficient_mJ_per_K2_per_mol_of_atoms": 1.08, "density_g_per_cm3": 5.98, "volume_Å3_per_atom": 29.04, "magnetic_order": "none", "dimensions_of_bonding": 3, "is_polar": false, "nearest_neighbours_Å": {"La–Al": 3.06, "La–Se": 3.07}, "neighbours": {"La1": "1 Al at 3.06 Å and 5 Se (2 at 3.07 and 3 at 3.08 Å)", "La2": "1 Al at 3.06 Å and 5 Se (3 at 3.07, 1 at 3.08 and 1 at 3.09 Å)", "Al": "6 La at 3.06 Å [octahedron]", "Se1": "6 La (4 at 3.07 and 2 at 3.08 Å)", "Se2": "6 La (4 at 3.07 and 2 at 3.08 Å)", "Se3": "6 La (2 at 3.07, 2 at 3.08 and 2 at 3.09 Å)"}, "lowest_mixture_of_other_formulas": [{"formula": "LaSe", "space_group": "Fm-3m", "share_of_atoms": 0.833, "formation_energy_eV_per_atom": -2.274, "structure_is_from": "the Materials Project"}, {"formula": "LaAl", "space_group": "Cmcm", "share_of_atoms": 0.167, "formation_energy_eV_per_atom": -0.467, "structure_is_from": "the Materials Project"}], "energy_above_that_mixture_meV_per_atom": 33}, "structure": {"cell": {"a": 7.529, "b": 13.051, "c": 7.525, "beta": 109.5}, "sites": [["La", "4i", 0.2497, 0, 0.7515], ["La", "8j", 0.2507, 0.334, 0.7506], ["Al", "2a", 0, 0, 0], ["Se", "2d", 0, 0.5, 0.5], ["Se", "4g", 0, 0.3333, 0], ["Se", "4h", 0, 0.1665, 0.5]], "relaxed_in": "r²SCAN+rVV10", "before_relaxation": {"source": "a calculated one from the Alexandria database", "space_group": "C2/m", "cell": {"a": 7.553, "b": 13.065, "c": 7.544, "beta": 109.4}, "sites": [["La", "4i", 0.2513, 0, 0.7511], ["La", "8j", 0.2499, 0.3332, 0.7497], ["Al", "2a", 0, 0, 0], ["Se", "2d", 0, 0.5, 0.5], ["Se", "4g", 0, 0.3332, 0], ["Se", "4h", 0, 0.166, 0.5]]}}, "notes_on_the_results": {"notes": ["Through its 5 Se, each La shares edges with 8 La, and corners with 9 La (La–Se–La 90 to 180°). That count leaves out Al.", "No lower state came from starting with parallel spins."], "on_the_method": {"known_error": "On compounds with a large volume per atom in our tests, it missed measured formation enthalpies by 0.06 eV per atom and volumes by 1.7% on average. Its competing phases and elements may have used any of our builds. Put on one zero, their energies agreed within 0.13 meV per atom in nine of ten, but about one magnetic run in fifty ended in another state."}}, "run_times": {"relaxation_and_ground_state": ["The learned potential PET-MAD, first guess at the structure, which DFT may not use (12 atoms): 10 s on 4 vCPUs (AMD EPYC).", "r²SCAN+rVV10 single point (12 atoms, 3×3×3 k-mesh, spin-polarised): 33 s on 4 vCPUs (AMD EPYC).", "r²SCAN+rVV10 single point, 4 runs (12 atoms): from 7 s (96 k-points, light settings) to 14 s (96 k-points, spin-polarised, light settings) on 16 vCPUs (AMD EPYC), summing to 44 s.", "r²SCAN+rVV10 relaxation, 2 runs (12 atoms): 10 s (96 k-points, 5 steps) and 29 s (294 k-points, 4 steps) on 16 vCPUs (AMD EPYC).", "r²SCAN+rVV10 single point with band energies (12 atoms, 135 k-points, bands at 211 k-points): 21 s on 16 vCPUs (AMD EPYC).", "Together these used 31 vCPU-minutes."]}}